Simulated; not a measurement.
{"formula": "Ca2MnIr4Si3", "space_group": "P-4m2", "property": "magnetic ground state among collinear orders", "method": {"name": "r²SCAN", "program": "dft", "known_error": "On metals of V to Ni other than oxides and halides in our tests, it told rightly whether a magnet has a net moment or is an antiferromagnet in 82 of 96, made strong magnets' net moments 14% too large on average, and gave moments to 13 of 22 that have no magnetic order. Its competing phases and elements may have used any of our builds. Put on one zero, their energies agreed within 0.13 meV per atom in nine of ten, but about one magnetic run in fifty ended in another state."}, "notes": ["The moments are spins alone, and a site's is that within a sphere whose radius is about 0.4 of its atom's shortest bond.", "The values with spin–orbit coupling rest on a further run, with no atom moved and the spins started along c. All the others leave it out.", "Plain r²SCAN's moments in the antiferromagnetic metals that we tested were about right where the measured ones are large, but 1 to 2 μB too high where those are about 2 μB or less. Plain r²SCAN also gives moments, small or large, to many metals that have no magnetic order."], "caution": "Some of these results are doubtful; see the notes after them.", "structure": {"cell": {"a": 4.117, "c": 9.987}, "sites": [["Ca", "2g", 0, 0.5, 0.2515], ["Mn", "1a", 0, 0, 0], ["Ir", "1c", 0.5, 0.5, 0.5], ["Ir", "1d", 0, 0, 0.5], ["Ir", "2g", 0, 0.5, 0.865], ["Si", "1b", 0.5, 0.5, 0], ["Si", "2g", 0, 0.5, 0.6246]], "relaxed_in": "r²SCAN", "starting_structure": "a calculated one from the Alexandria database"}, "values": {"magnetic_order": "antiferromagnetic", "kind_of_order_is_decided_in_this_method": true, "net_moment_μB_per_formula_unit": 0.0, "site_moments_μB": {"Mn": [3.52, -3.52]}, "with_spin_orbit": {"sizes_of_spin_moments_μB": {"Mn": 3.49}}, "without_it_on_the_same_k_points": {"sizes_of_spin_moments_μB": {"Mn": 3.52}}, "list_of_orders": [{"order": "the ground state's order (spins opposed in all of the Mn–Mn pairs at 4.09 Å and none at 10.16 Å)", "energy_meV_per_magnetic_atom": -187}, {"order": "spins opposed in 3/4 of the Mn–Mn pairs at 4.09 Å and none at 10.16 Å", "energy_meV_per_magnetic_atom": -162}, {"order": "spins opposed in all of the Mn–Mn pairs at 4.09 Å and half at 10.16 Å", "energy_meV_per_magnetic_atom": -160}, {"order": "spins opposed in all of the Mn–Mn pairs at 4.09 Å and all at 10.16 Å", "energy_meV_per_magnetic_atom": -143}, {"order": "parallel spins", "energy_meV_per_magnetic_atom": 0}]}, "ground_state": {"method": "r²SCAN", "program": "dft", "energy_above_hull_meV_per_atom": 0}, "notes_on_the_results": {"notes": ["By their coarse meshes of k-points, the list's energies can be several meV off.", "Spins are opposed in all of the Mn–Mn pairs at 4.12 Å and in none at 5.82 Å. The spins form alternating (110) layers, 2.9 Å apart.", "This is the lowest state found from eight collinear starts. The list's distances and energies, per Mn, are from rougher runs with fewer k-points, on the structure relaxed from parallel spins. With the two compared states relaxed and with the full k-points, this state lies 226 meV per Mn below parallel spins. The list leaves out further states, from −101 up."]}}